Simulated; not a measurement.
{"series": "AlN with n La on cation sites, in a cell of 48 formula units, as a film at +1% strain", "what_changes": "the number n", "about": "These values are gathered from the members' own records, and the series may have further members that aren't given here. A pair of members is compared in the methods that have both. The methods disagree on it if two put it in opposite orders, each by more than any stated margin, and it's otherwise too close to tell if one is within that margin. Signs are counted likewise. A percentage is null where the mean size is within the margin. Agreement between methods doesn't show that they're right.", "quantities": [{"quantity": "the wurtzite phase's gap, in eV", "methods_and_checks": ["DFT, from structures that the learned potential PET-MAD proposed. Each semilocal functional has its own relaxations, and any other method is a single point on those of r²SCAN+rVV10. A film is a bulk cell, strained from its own composition's stress-free wurtzite phase. The gap counts a defect's level. The nearest checks against measurements follow. The HSE06 gap, against AlScN, AlBN, AlYN and ZnMgO films: 12% off on 13 values (mark 10%); the changes are 39% off; 7 of 8 go the right way. This missed our marks."], "members": [{"member": "n = 0 (Al48N48)", "r²SCAN+rVV10": 4.68, "r²SCAN": 4.69, "PBEsol": 3.91, "LDA": 4.21, "HSE06": 5.41, "G₀W₀@r²SCAN": 6.19}, {"member": "n = 4 (Al44La4N48)", "r²SCAN+rVV10": 3.37, "r²SCAN": 3.39, "PBEsol": 2.75, "LDA": 2.9, "HSE06": 4.2}, {"member": "n = 8 (Al40La8N48)", "r²SCAN+rVV10": 2.8, "r²SCAN": 2.83, "PBEsol": 2.25, "LDA": 2.35, "HSE06": 3.6}, {"member": "n = 16 (Al32La16N48)", "r²SCAN+rVV10": 2.1, "r²SCAN": 2.13, "PBEsol": 1.68, "LDA": 1.71, "HSE06": 2.86}], "agreement": {"margin": 0.03, "all methods": {"on_each_member's_sign": {"agree": 4, "disagree": 0}, "on_each_pair's_order": {"agree": 6, "disagree": 0}}, "r²SCAN against r²SCAN+rVV10": {"on_each_member's_sign": {"agree": 4, "disagree": 0}, "on_each_pair's_order": {"agree": 6, "disagree": 0}, "mean_difference": 0.0225, "mean_absolute_difference_as_percent_of_the_mean_size": 0.7, "mean_absolute_difference_in_changes_between_members_as_percent_of_their_mean_size": 0.8}, "PBEsol against r²SCAN+rVV10": {"on_each_member's_sign": {"agree": 4, "disagree": 0}, "on_each_pair's_order": {"agree": 6, "disagree": 0}, "mean_difference": -0.59, "mean_absolute_difference_as_percent_of_the_mean_size": 18.2, "mean_absolute_difference_in_changes_between_members_as_percent_of_their_mean_size": 13.5}, "LDA against r²SCAN+rVV10": {"on_each_member's_sign": {"agree": 4, "disagree": 0}, "on_each_pair's_order": {"agree": 6, "disagree": 0}, "mean_difference": -0.445, "mean_absolute_difference_as_percent_of_the_mean_size": 13.7, "mean_absolute_difference_in_changes_between_members_as_percent_of_their_mean_size": 3.1}, "HSE06 against r²SCAN+rVV10": {"on_each_member's_sign": {"agree": 4, "disagree": 0}, "on_each_pair's_order": {"agree": 6, "disagree": 0}, "mean_difference": 0.78, "mean_absolute_difference_as_percent_of_the_mean_size": 24.1, "mean_absolute_difference_in_changes_between_members_as_percent_of_their_mean_size": 4.1}}}, {"quantity": "the barrier to uniform reversal by the layered hexagonal structure, in meV per formula unit", "methods_and_checks": ["DFT, from structures that the learned potential PET-MAD proposed. Each semilocal functional has its own relaxations, and any other method is a single point on those of r²SCAN+rVV10. A film is a bulk cell, strained from its own composition's stress-free wurtzite phase. A barrier is its top over the starting state, so it leaves out the larger climb from any lower structure on the way. Barriers have no measured values. The nearest checks against measurements follow, for r²SCAN+rVV10. The steepest slope of a uniform reversal's energy against its polarisation, in stress-free cells, against alloy films' coercive fields: 4.0 times as large on 9 values (mark 50%). This missed our marks. In clamped AlScN it's 6 times. Films switch by nuclei and moving walls. That slope's relative changes, against those of coercive fields: the changes are 39% off; 12 of 14 go the right way. This met our marks."], "members": [{"member": "n = 0 (Al48N48)", "r²SCAN+rVV10": 356.3, "r²SCAN": 363.1, "PBEsol": 321.0, "LDA": 325.9, "HSE06": 353.6, "RPA@r²SCAN": 359.3}, {"member": "n = 4 (Al44La4N48)", "r²SCAN+rVV10": 383.8, "r²SCAN": 385.3, "PBEsol": 344.4, "LDA": 354.3, "HSE06": 378.1}, {"member": "n = 8 (Al40La8N48)", "r²SCAN+rVV10": 403.5, "r²SCAN": 399.0, "PBEsol": 370.5, "LDA": 384.4, "HSE06": 397.2}, {"member": "n = 16 (Al32La16N48)", "note": "No value, as the reversed state had 1 of its 24 columns turn back."}], "agreement": {"margin": 2.0, "all methods": {"on_each_member's_sign": {"agree": 3, "disagree": 0}, "on_each_pair's_order": {"agree": 3, "disagree": 0}}, "r²SCAN against r²SCAN+rVV10": {"on_each_member's_sign": {"agree": 3, "disagree": 0}, "on_each_pair's_order": {"agree": 3, "disagree": 0}, "mean_difference": 1.27, "mean_absolute_difference_as_percent_of_the_mean_size": 1.1, "mean_absolute_difference_in_changes_between_members_as_percent_of_their_mean_size": 23.9}, "PBEsol against r²SCAN+rVV10": {"on_each_member's_sign": {"agree": 3, "disagree": 0}, "on_each_pair's_order": {"agree": 3, "disagree": 0}, "mean_difference": -35.9, "mean_absolute_difference_as_percent_of_the_mean_size": 9.4, "mean_absolute_difference_in_changes_between_members_as_percent_of_their_mean_size": 13.6}, "LDA against r²SCAN+rVV10": {"on_each_member's_sign": {"agree": 3, "disagree": 0}, "on_each_pair's_order": {"agree": 3, "disagree": 0}, "mean_difference": -26.3, "mean_absolute_difference_as_percent_of_the_mean_size": 6.9, "mean_absolute_difference_in_changes_between_members_as_percent_of_their_mean_size": 23.9}, "HSE06 against r²SCAN+rVV10": {"on_each_member's_sign": {"agree": 3, "disagree": 0}, "on_each_pair's_order": {"agree": 3, "disagree": 0}, "mean_difference": -4.9, "mean_absolute_difference_as_percent_of_the_mean_size": 1.3, "mean_absolute_difference_in_changes_between_members_as_percent_of_their_mean_size": 7.6}}}, {"quantity": "the barrier on the lowest free path found, in meV per formula unit", "methods_and_checks": ["DFT, from structures that the learned potential PET-MAD proposed. Each semilocal functional has its own relaxations, and any other method is a single point on those of r²SCAN+rVV10. A film is a bulk cell, strained from its own composition's stress-free wurtzite phase. A barrier is its top over the starting state, so it leaves out the larger climb from any lower structure on the way. On a free path the rows of atoms needn't reverse in step, so its barrier depends on the cell's size. The main method is r²SCAN+rVV10. The other methods have only the saddle that is highest in the main one. Barriers have no measured values. The nearest checks against measurements follow, for r²SCAN+rVV10. The steepest slope of a uniform reversal's energy against its polarisation, in stress-free cells, against alloy films' coercive fields: 4.0 times as large on 9 values (mark 50%). This missed our marks. In clamped AlScN it's 6 times. Films switch by nuclei and moving walls. That slope's relative changes, against those of coercive fields: the changes are 39% off; 12 of 14 go the right way. This met our marks."], "members": [{"member": "n = 0 (Al48N48)", "r²SCAN+rVV10": 91.8, "r²SCAN": 88.4, "PBEsol": 89.2, "LDA": 92.5, "HSE06": 89.1}, {"member": "n = 4 (Al44La4N48)", "r²SCAN+rVV10": 58.0, "r²SCAN": 53.2, "PBEsol": 58.8, "LDA": 61.9, "HSE06": 53.4}, {"member": "n = 8 (Al40La8N48)", "r²SCAN+rVV10": 46.2, "r²SCAN": 42.8, "PBEsol": 45.7, "LDA": 47.8, "HSE06": 42.7}, {"member": "n = 16 (Al32La16N48)", "note": "No value, for a reason that its own record gives."}], "agreement": {"margin": 2.0, "all methods": {"on_each_member's_sign": {"agree": 3, "disagree": 0}, "on_each_pair's_order": {"agree": 3, "disagree": 0}}, "r²SCAN against r²SCAN+rVV10": {"on_each_member's_sign": {"agree": 3, "disagree": 0}, "on_each_pair's_order": {"agree": 3, "disagree": 0}, "mean_difference": -3.87, "mean_absolute_difference_as_percent_of_the_mean_size": 5.9, "mean_absolute_difference_in_changes_between_members_as_percent_of_their_mean_size": 3.1}, "PBEsol against r²SCAN+rVV10": {"on_each_member's_sign": {"agree": 3, "disagree": 0}, "on_each_pair's_order": {"agree": 3, "disagree": 0}, "mean_difference": -0.767, "mean_absolute_difference_as_percent_of_the_mean_size": 2.0, "mean_absolute_difference_in_changes_between_members_as_percent_of_their_mean_size": 7.5}, "LDA against r²SCAN+rVV10": {"on_each_member's_sign": {"agree": 3, "disagree": 0}, "on_each_pair's_order": {"agree": 3, "disagree": 0}, "mean_difference": 2.07, "mean_absolute_difference_as_percent_of_the_mean_size": 3.2, "mean_absolute_difference_in_changes_between_members_as_percent_of_their_mean_size": 7.0}, "HSE06 against r²SCAN+rVV10": {"on_each_member's_sign": {"agree": 3, "disagree": 0}, "on_each_pair's_order": {"agree": 3, "disagree": 0}, "mean_difference": -3.6, "mean_absolute_difference_as_percent_of_the_mean_size": 5.5, "mean_absolute_difference_in_changes_between_members_as_percent_of_their_mean_size": 4.2}}}, {"quantity": "the polarisation that reverses by the layered hexagonal structure, in μC/cm²", "methods_and_checks": ["DFT, from structures that the learned potential PET-MAD proposed. Each semilocal functional has its own relaxations, and any other method is a single point on those of r²SCAN+rVV10. A film is a bulk cell, strained from its own composition's stress-free wurtzite phase. The nearest checks against measurements follow, for r²SCAN+rVV10. The polarisation, against the remanent one of AlScN, AlBN, AlYN, AlGdN, GaScN and ZnMgO films: 7% off on 15 values (mark 10%); the changes are 37% off; 6 of 6 go the right way. This met our marks."], "members": [{"member": "n = 0 (Al48N48)", "r²SCAN+rVV10": 130.3, "r²SCAN": 130.0, "PBEsol": 128.9, "LDA": 131.0}, {"member": "n = 4 (Al44La4N48)", "r²SCAN+rVV10": 122.6, "r²SCAN": 122.4, "PBEsol": 121.2, "LDA": 123.1}, {"member": "n = 8 (Al40La8N48)", "r²SCAN+rVV10": 118.1, "r²SCAN": 117.8, "PBEsol": 116.6, "LDA": 118.4}, {"member": "n = 16 (Al32La16N48)", "note": "No value, as the reversed state had 1 of its 24 columns turn back."}], "agreement": {"margin": 0.3, "all methods": {"on_each_member's_sign": {"agree": 3, "disagree": 0}, "on_each_pair's_order": {"agree": 3, "disagree": 0}}, "r²SCAN against r²SCAN+rVV10": {"on_each_member's_sign": {"agree": 3, "disagree": 0}, "on_each_pair's_order": {"agree": 3, "disagree": 0}, "mean_difference": -0.267, "mean_absolute_difference_as_percent_of_the_mean_size": 0.2, "mean_absolute_difference_in_changes_between_members_as_percent_of_their_mean_size": 0.8}, "PBEsol against r²SCAN+rVV10": {"on_each_member's_sign": {"agree": 3, "disagree": 0}, "on_each_pair's_order": {"agree": 3, "disagree": 0}, "mean_difference": -1.43, "mean_absolute_difference_as_percent_of_the_mean_size": 1.2, "mean_absolute_difference_in_changes_between_members_as_percent_of_their_mean_size": 0.8}, "LDA against r²SCAN+rVV10": {"on_each_member's_sign": {"agree": 3, "disagree": 0}, "on_each_pair's_order": {"agree": 3, "disagree": 0}, "mean_difference": 0.5, "mean_absolute_difference_as_percent_of_the_mean_size": 0.4, "mean_absolute_difference_in_changes_between_members_as_percent_of_their_mean_size": 3.3}}}]}